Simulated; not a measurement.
{"formula": "Ti2PdAl3", "space_group": "P6_3/mmc", "property": "a calculation that gave no result", "of": {"calculation": "magnetocrystalline anisotropy", "settings": {"functional": "r2SCAN", "self-consistent": false}}, "method": {"name": "magnetocrystalline anisotropy, for the crystal as relaxed in r²SCAN", "program": "dft"}, "notes": ["The remaining notes are on the crystal's structure and ground state.", "r²SCAN can give a metal moments that are too large, or that the real one lacks, and can choose the wrong order."], "structure": {"cell": {"a": 5.205, "c": 8.049}, "sites": [["Ti", "4f", "1/3", "2/3", 0.0685], ["Pd", "2a", 0, 0, 0], ["Al", "6h", 0.8295, 0.659, 0.25]], "relaxed_in": "r²SCAN", "starting_structure": "a calculated one from the Alexandria database"}, "ground_state": {"method": "r²SCAN", "program": "dft", "energy_above_hull_meV_per_atom": 0, "magnetic_order": "ferromagnetic"}, "notes_on_the_results": {"notes": ["The anisotropy is not settled, since the spins' response to spin–orbit coupling could not be solved."]}, "run_times": {"this_calculation": ["r²SCAN single point with force-theorem magnetic anisotropy, stopped by an error (12 atoms, 245 k-points, spin-polarised): 18 s on 16 vCPUs (AMD EPYC)."]}}